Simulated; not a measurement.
{"formula": "Ba2ZnF8", "space_group": "C2/m", "property": "altermagnetism and spin splitting", "method": {"name": "r²SCAN", "program": "dft", "known_error": "Its classing of a given order agreed with a second analysis for all 137 antiferromagnets in our tests, so it is as sure as the calculated order and structure."}, "notes": ["These values belong to the calculated collinear order, which may well not be the real one, and another order would have others.", "The remaining notes are on the crystal's structure and ground state.", "Where the moments lie on non-metals, the gap in r²SCAN can be far narrower than a hybrid functional's.", "r²SCAN can choose the wrong magnetic order, or give one to a crystal that really has none."], "values": {"is_altermagnet": false, "largest_spin_moment_within_a_sphere_μB": 0.47}, "structure": {"cell": {"a": 14.852, "b": 4.562, "c": 5.09, "beta": 110.14}, "sites": [["Ba", "4i", 0.3334, 0, 0.3263], ["Zn", "2a", 0, 0, 0], ["F", "4i", 0.0803, 0, 0.3698], ["F", "4i", 0.1126, 0, 0.9168], ["F", "4i", 0.2698, 0, 0.757], ["F", "4i", 0.4979, 0, 0.1854]], "relaxed_in": "r²SCAN", "starting_structure": "a calculated one from the Alexandria database"}, "ground_state": {"method": "r²SCAN", "program": "dft", "energy_above_hull_meV_per_atom": 60, "magnetic_order": "antiferromagnetic"}, "notes_on_the_results": {"notes": ["In the calculated order, spins are parallel out to 4.56 Å, and opposed in all of the Zn–Zn pairs at 5.09 Å and in all at 6.84 Å. The real crystal's pattern can be another.", "It isn't an altermagnet, since a translation takes one spin's atoms to the other's, which makes the two spins' bands the same at every k-point. None of the orders that were searched is one."]}}